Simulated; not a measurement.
{"formula": "CsLiZrBr6", "space_group": "P-31c", "property": "effective masses", "method": {"name": "r²SCAN+rVV10 without spin–orbit coupling or phonons, as the bare bands' conductivity masses, averaged over each edge's carriers at 300 K", "program": "The DFT code and BoltzTraP2 26.3.1"}, "notes": ["A carrier's mass is the harmonic mean over directions.", "The distance to the next band is the least at one k-point, among the states within 0.1 eV of the edge.", "Values are capped at 50 mₑ. A heavier mass is only rough, and the interpolation's noise can make it far too light.", "The remaining notes are on the crystal's structure and ground state.", "The gap of a halide in r²SCAN+rVV10 is typically 25 to 35% too narrow, by our tests."], "caution": "Some of these results are doubtful; see the notes after them.", "values": {"electron_mass_mₑ": 7.8, "electron_masses_by_direction_mₑ": {"in the ab plane": 6.4, "along c": 14}, "electron_density_of_states_mass_mₑ": 9.4, "effective_density_of_conduction_states_at_300_K_per_cm3": 7.2e+20, "conduction_bottom_at": "Γ", "distance_to_the_next_conduction_band_eV": 0.0, "hole_mass_mₑ": 6.1, "hole_masses_by_direction_mₑ": {"in the ab plane": 4.2, "along c": "over 50"}, "hole_density_of_states_mass_mₑ": 14, "effective_density_of_valence_states_at_300_K_per_cm3": 1.3e+21, "valence_top_at": "M", "distance_to_the_next_valence_band_eV": 0.0}, "structure": {"cell": {"a": 6.876, "c": 16.222}, "sites": [["Cs", "2b", 0, 0, 0], ["Li", "2c", "1/3", "2/3", 0.25], ["Zr", "2d", "2/3", "1/3", 0.25], ["Br", "12i", 0.0084, 0.3687, 0.656]], "relaxed_in": "r²SCAN+rVV10", "starting_structure": "a calculated one from the Alexandria database"}, "ground_state": {"method": "r²SCAN+rVV10", "program": "dft", "energy_above_hull_meV_per_atom": 65, "magnetic_order": "none"}, "notes_on_the_results": {"notes": ["The conduction band comes within 0.02 eV of its bottom at M too.", "Holes, whose edge lies at M: 4.24 mₑ in the ab plane and 56 along c, with a harmonic mean of 6.14. Their density-of-states mass, with all bands and valleys, is 14.1 mₑ. At the edge's own wavevector, the next band lies 0.03 eV lower. Among the states within 0.1 eV of the edge, that vertical distance falls to zero.", "HSE06 puts the valence top at Γ, so the holes' masses may differ from these.", "With spin–orbit coupling the valence top is at Γ, so the holes' masses may differ from these."], "on_the_method": {"known_error": "We have no test on bands as narrow as its electrons' and holes', whose masses depend strongly on the functional, and whose real carriers often hop as small polarons."}}, "run_times": {"this_property": ["r²SCAN+rVV10 single point with band energies, 5 runs (18 atoms, 32 k-points): from 11 s (bands at 27 k-points) to 2.0 min (bands at 320 k-points) on 16 vCPUs (Intel Xeon), summing to 3.7 min.", "BoltzTraP2, band interpolation and Boltzmann transport (18 atoms, 16 bands, 98 irreducible k-points): 7 s on 4 vCPUs (AMD EPYC).", "Together these used 59 vCPU-minutes."]}}